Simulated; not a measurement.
{"formula": "Hf3TcRu2", "space_group": "P4/mmm", "property": "Mössbauer parameters", "of": {"nucleus": "99Ru"}, "method": {"name": "r²SCAN", "program": "our DFT code", "known_error": "In our tests its isomer shifts missed 11 measured ones by 0.06 mm/s on average, of a range of 1.9."}, "notes": ["The parameters are for atoms at rest. Velocities are for the γ ray of 89.4 keV. The coupling is eQVzz, for the excited level's tabulated quadrupole moment Q of +231 mb (Stone, IAEA, INDC(NDS)-0833, 2021).", "The isomer shift is against Ru metal, from the density at the nucleus by a straight line that is fitted to the measured shifts of 11 sites. Four of those are complex ions, which we calculated in salts of our own choice. We haven't compared this nucleus's calculated couplings with measured ones.", "Spin–orbit coupling is left out, which can move the gradients at and beside Hf. In our tests it moved some heavy elements' by next to nothing, and Bi's in Bi₂Se₃ by over half."], "caution": "Some of these results are doubtful; see the notes after them.", "structure": {"cell": {"a": 3.233, "c": 9.722}, "sites": [["Hf", "1a", 0, 0, 0], ["Hf", "2g", 0, 0, 0.3348], ["Tc", "1d", 0.5, 0.5, 0.5], ["Ru", "2h", 0.5, 0.5, 0.1641]], "relaxed_in": "r²SCAN", "starting_structure": "a calculated one from the Open Quantum Materials Database"}, "values": {"sites": {"Ru": {"isomer_shift_mm_per_s": -0.1, "quadrupole_coupling_mm_per_s": -0.15, "Vzz_1e21_V_per_m2": -1.97, "asymmetry": 0, "Vzz_axis": "along c"}}}, "ground_state": {"method": "r²SCAN", "program": "our DFT code", "energy_above_hull_meV_per_atom": 2, "magnetic_order": "none"}, "repeats": [{"of": "a Mössbauer calculation", "report": ["Mössbauer parameters of ⁹⁹Ru, by VASP in r²SCAN, for the crystal at rest and without moments. Every atom is held where it was in our DFT code's calculation of the quadrupole splitting.", "Ru: quadrupole coupling eQVzz −0.16 mm/s, from Vzz = −2.06 along c and η = 0 (a coarser mesh of k-points changes it by 0.01 mm/s).", "Vzz is in 10²¹ V/m², and the coupling is for Q = +231 mb, which is the excited level's.", "Spin–orbit coupling is left out, which can move the gradients at and beside Hf.", "By ABINIT in r²SCAN, with every atom held where it was in our DFT code's calculation, the isomer shift of ⁹⁹Ru is −0.13 mm/s at Ru. ABINIT freezes the core electrons, so it has a straight-line calibration of its own, which misses 11 measured sites by 0.06 mm/s on average.", "ABINIT's shift is for our DFT code's structure, and comes from a line of its own, fitted to nearly the same measured crystals. The number of sites follows from the structure, which the repeat holds, so it isn't checked."]}], "notes_on_the_results": {"notes": ["At Ru, a coarser mesh of k-points changes the quadrupole coupling by 0.01 mm/s.", "By Löwdin's projections, Ru's d orbitals hold 7.43 electrons, and dxy + dx²−y² − (dxz + dyz)/2 − dz² is 0.00, with z along the axis of Vzz. These counts move charge from anions to cations, so they compare only between sites with like neighbours, and to about 0.03 electron. A positive imbalance makes Vzz more positive, but uneven p orbitals, which aren't counted, often outweigh it."]}, "run_times": {"this_property": ["Our DFT code, r²SCAN single point with electric field gradients (6 atoms, 3,888 k-points): 23 s on 16 vCPUs (Intel Xeon).", "Our DFT code, r²SCAN single point with electric field gradients (6 atoms, 1,800 k-points): 53 s on 4 vCPUs (Intel Xeon).", "Our DFT code, r²SCAN single point (6 atoms, 864 k-points): 39 s on 4 vCPUs (Intel Xeon).", "Together these used 12 vCPU-minutes."]}}